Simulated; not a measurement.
{"formula": "ZnS", "space_group": "P6_3mc", "property": "point defect", "of": {"defect": "F on S's site", "site": ["S", "2b", "1/3", "2/3", 0.1752]}, "method": {"name": "r²SCAN supercell at one k-point, searched from several starting structures in PBEsol, corrected for its size, and set against HSE06's band edges", "program": "VASP 6.6.1, with our DFT code for the band edges and the permittivity, and pydefect 0.10.1 for the correction", "known_error": "Twenty donors' levels were 0.15 eV from measured ones on average, but the seven deeper than 0.1 eV were 0.4 off and the worst 1.4; formation energies were 0.5 eV off for Schottky and Frenkel pairs, nearly all in halides, and a like calculation of neutral oxygen vacancies was 0.8 eV off."}, "notes": ["The remaining notes are on the crystal's structure and ground state.", "The gap in r²SCAN is typically 20 to 30% too narrow, by our tests."], "caution": "Some of these results are doubtful; see the notes after them.", "structure": {"cell": {"a": 3.811, "c": 31.137}, "sites": [["Zn", "2a", 0, 0, 0], ["Zn", "2a", 0, 0, 0.2002], ["Zn", "2b", "1/3", "2/3", 0.1001], ["Zn", "2b", "1/3", "2/3", 0.4001], ["Zn", "2b", "1/3", "2/3", 0.8001], ["S", "2a", 0, 0, 0.0749], ["S", "2a", 0, 0, 0.2751], ["S", "2b", "1/3", "2/3", 0.1752], ["S", "2b", "1/3", "2/3", 0.475], ["S", "2b", "1/3", "2/3", 0.8751]], "relaxed_in": "r²SCAN", "starting_structure": "a measured one from the Crystallography Open Database"}, "values": {"host_band_gap_eV": 3.38, "stable_charges": [1, -1], "further_charges_may_be_stable": true, "transition_levels": [{"charges": "+1/-1", "above_valence_band_eV": 2.59, "below_conduction_band_eV": 0.79}], "formation_energy_with_fermi_level_at_valence_band_top_eV": {"+1": -0.72, "-1": 4.46}, "formation_energy_with_fermi_level_in_mid_gap_eV": 0.97, "growth_for_these_energies": {"favours_the_defect": "most", "chemical_potentials_from_elements_at_0_K_eV": {"F": -3.89, "S": -1.96}, "in_equilibrium_with": ["elemental Zn", "solid ZnF₂ from the Materials Project"]}}, "ground_state": {"method": "r²SCAN", "program": "our DFT code", "energy_above_hull_meV_per_atom": 0, "magnetic_order": "none"}, "notes_on_the_results": {"notes": ["Charges from +1 to −1 were calculated, in a supercell of 180 atoms whose images lie 11.4 Å apart. There, at one mean-value k-point, away from Γ, VASP relaxed 15 defect structures with PBEsol, and then, with r²SCAN, the best at each charge that the defect held. A relaxation stops, often at its first step in the second functional, once it is predicted to gain under 4 meV more in the first or 8 meV in the second, and that gain is counted. One that runs out of steps may have up to 50 meV left. The size correction (after Kumagai and Oba) uses a static permittivity of 8.5 to 8.6 by axis. Of three sites it is on the one that is lowest at a charge of +1, by 0.00 and 0.02 eV in PBEsol. Its other charges were started only there, and on another site its levels may differ. Of the five sites that S has, only three were calculated.", "Aligned by the mean electrostatic potential, HSE06's valence-band top lies 0.46 eV below r²SCAN's, and its conduction-band bottom 0.19 eV above r²SCAN's, whose gap is 2.73 eV with the supercell's settings. Unless it is said below, a deep level stays put while those edges move, so its depth changes by that edge's shift.", "The level (+1/−1) takes more than one electron at once, but there the charge 0 lies 0.05 eV higher with its electron self-trapped (and its self-interaction taken out), so near that a negative U isn't shown.", "At a charge of +1, it has 3 Zn at 2.19 to 2.21 Å, where S had 4 Zn at 2.33 Å (of which 1 Zn is now 3.31 Å away), and lies 0.5 Å off the site. At a charge of −1, it has 3 Zn at 1.98 to 2.43 Å, where S had 4 Zn at 2.33 Å (of which 1 Zn is now 3.02 Å away), and lies 1.1 Å off the site, and one Zn atom has moved 0.9 Å towards the defect's site.", "The following capture's numbers are only for information, and aren't settled, since one of its two states is never stable. At a charge of 0 the defect can capture a hole from the valence-band top, which frees 2.64 eV. The atoms then move, by 5.8 amu^½ Å in mass-weighted distance, and give 0.83 eV to phonons, so the emission peaks at 1.81 eV. Of that relaxation, 0.04 eV is the correction for the cell's size, mostly for the ions' polarisation beyond it. The motion and its forces are only those within the cell. By the forces that set off that motion, the phonons' mean energy is 26 meV, and so the Huang–Rhys factor is 32. That makes the band 0.35 eV wide at half its height in the cold, and 0.51 eV at 300 K. The two states' parabolas cross 1.00 eV up, which is the classical barrier to capture without light. Any error in HSE06's gap passes into these energies. This capture is at the level (+1/0), 2.64 eV above the valence-band top and 0.74 eV below the conduction-band bottom. That isn't among the levels above, since the state at a charge of 0 misses being stable by 0.05 eV where it comes nearest. In that state the electron traps itself. 34% of its orbital is on one Zn, with 7% on one S and 7% on one F nearby. The Zn's 3 bonds to S, of 2.25 Å, lengthen by 0.13 Å. The Zn moves 0.64 Å relative to those neighbours.", "With the Fermi level at the valence-band top, the formation energy is 1.91 eV at a charge of 0. By these runs that charge is never stable.", "F₂ is taken as no richer than at 1000 K and 1 bar, and all else is at 0 K. With the Fermi level less than 0.72 eV above the valence-band top its energy is below zero, so it would form until it had pushed the Fermi level back.", "Only the nearest neighbours are listed, so longer bonds may be left out. HSE06 often makes so wide a gap too narrow, by a few tenths of an eV or, in the widest, by over 2 eV, so levels may lie further from one edge or both than is given, and one just inside the true gap may be missed. The edges' error also passes into the formation energies of charged states, and of those with a shallow or localised carrier.", "Another form of this crystal is 1 meV per atom lower, so this one may be unstable to a distortion that this supercell can't hold."]}, "run_times": {"this_property": ["Our DFT code, r²SCAN single point (20 atoms, 36 k-points): 9 s on 4 vCPUs (AMD EPYC).", "Our DFT code, HSE06 single point (20 atoms, 36 k-points): 36 s on 16 vCPUs (AMD EPYC).", "Our DFT code, r²SCAN single point with band energies (20 atoms, 64 k-points, bands at 4 k-points): 15 s on 4 vCPUs (AMD EPYC).", "Our DFT code, r²SCAN DFPT Γ-point phonons, permittivity and Born charges with their ground state (20 atoms, 49 k-points, further k-points of its own for the field's response): 92 s on 16 vCPUs (AMD EPYC).", "pydefect, finite-size charge corrections, 22 runs: 3 to 8 s each on 4 vCPUs, summing to 93 s.", "Its runs, timed or not, include those on the perfect crystal, and any on an element, but not those behind its hull of competing phases."]}}